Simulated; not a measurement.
{"formula": "Nb2CP", "space_group": "P6_3/mmc", "property": "optical response and colour of a metal", "method": {"name": "r²SCAN", "program": "dft", "known_error": "In our tests on 21 metals, its reflectance near 633 nm missed the measured one by 4 percentage points in the median, but by 19 to 28 in copper, TiN and AuAl₂, and in an earlier test by 38 in VN."}, "notes": ["The spectrum is that of independent particles, without local fields or spin–orbit coupling. The free electrons' damping isn't calculated, but taken as 0.1 eV. The transitions between bands are smeared by 0.1 eV, and their lifetimes, which would smooth peaks and dips, are left out.", "A reflectance is a flat surface's at normal incidence, and the colour is that of its mirror reflection in daylight. They and ε are means over polarisations. The film is free-standing and has that mean ε, and the sunlight is AM1.5G. The sphere is far smaller than the wavelength, and a value for a range is a mean over photon energy.", "The lowest plasmon is taken as the first energy at which ε₁ rises through zero with an ε₂ under 2, or under 5 if that zero is sharp. The strongest peak of energy loss can lie far higher. Over 8 eV ε₁ often grazes zero, so the plasmon can be many eV wide, and another zero could have counted. Its energy hasn't been tested against measurement."], "structure": {"cell": {"a": 3.306, "c": 11.542}, "sites": [["Nb", "4f", "1/3", "2/3", 0.5997], ["C", "2a", 0, 0, 0], ["P", "2c", "1/3", "2/3", 0.25]], "relaxed_in": "r²SCAN", "starting_structure": "a calculated one from the Materials Project"}, "values": {"unscreened_plasma_energy_of_free_electrons_eV": 5.13, "least_unscreened_plasma_energy_over_polarisations_eV": 4.99, "polarisation_of_plasmon_and_onset": "none, as they are those of the mean ε", "lowest_plasmon_eV": 22.07, "interband_onset_eV": null, "reflectance_percent": {"450 nm": 47, "550 nm": 49, "633 nm": 53, "650 nm": 54}, "permittivity_at_633_nm": {"ε1": -0.03, "ε2": 20}, "interband_ε2": {"0.5 eV": 35, "0.75 eV": 43, "1 eV": 35, "1.25 eV": 33, "1.5 eV": 24, "2 eV": 20, "3 eV": 15, "5 eV": 11}, "plasmonic_quality_−ε1/ε2_at_633_nm": 0.0, "colour_CIELAB": {"L*": 76, "a*": 2, "b*": 3, "C*": 4}, "sunlight_absorbed_by_an_opaque_piece_percent": 42, "daylight_through_a_10_nm_film_percent": 25, "width_of_hyperbolic_range_eV": 0.0, "absorption_of_a_small_sphere_in_water_um2_per_um3": {"400 to 700 nm": 13, "700 to 1350 nm": 5.3}, "mean_interband_ε2_from_800_to_2500_nm": 35}, "ground_state": {"method": "r²SCAN", "program": "dft", "energy_above_hull_meV_per_atom": 11, "magnetic_order": "none"}, "notes_on_the_results": {"notes": ["The free electrons' plasma energy is 5.13 eV (5.0 across c and 5.4 along c). The mean ε₁ first rises through zero at 1.72 eV, but with an ε₂ of 22 that is too damped to count as a plasmon. The lowest zero that is sharp, or has little loss, is the plasmon at 22.07 eV.", "Up to 8 eV, the mean ε₂ of the transitions between bands has a local peak of 48 at 0.7 eV. It is already over 1 at 0.3 eV, the lowest energy that is looked at, so no onset is given. A clear window, in which it stays under 1 just above the plasmon, is looked for only where the plasmon lies under 5 eV.", "At 633 nm, by axis, ε is 1.8 + 18i across c and −3.7 + 26i along c. Depending on the polarisation, it reflects 50% across c and 61% along c, a contrast of 11 points.", "The absorption of a small sphere of it in water has no strong, clear peak between 0.5 and 5 eV, but rises to 45 μm² per μm³ by 5 eV. The sphere's plasmon needs ε₁ near −3.5 and a small ε₂.", "From 1.65 eV to 4.51 eV, ε₁ is negative for one polarisation and positive for another, and that is the widest of several such stretches. But to count as hyperbolic it has to be larger in size than ε₂ in both, and no such range is 0.05 eV wide. Within that stretch it comes nearest at 3.73 eV, where ε is 3.8 + 20i across c and −2.8 + 15i along c."]}, "run_times": {"this_property": ["r²SCAN single point with independent-particle optics (8 atoms, 676 k-points, 55 empty bands): 17 min on 4 vCPUs (AMD EPYC)."]}}